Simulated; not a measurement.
{"formula": "Mg2Ir2Al", "space_group": "Immm", "property": "electric field gradients and quadrupole couplings", "method": {"name": "r²SCAN", "program": "dft", "known_error": "These runs use's own PAW data, which differ from the ground state's."}, "notes": ["The gradients are for atoms at rest. Vzz is the tensor's principal value of largest size. A coupling is the size of eQVzz/h, for the isotope's tabulated quadrupole moment Q (Stone, IAEA, INDC(NDS)-0833, 2021).", "Spin–orbit coupling is left out, which can move the gradients at and beside Ir. In our tests it moved some heavy elements' by next to nothing, and Bi's in Bi₂Se₃ by over half."], "caution": "Some of these results are doubtful; see the notes after them.", "values": {"sites": {"Mg": {"Vzz_1e21_V_per_m2": -1.79, "asymmetry": 0.32, "isotope": "25Mg", "quadrupole_coupling_size_MHz": 8.61, "highest_NQR_line_MHz": 2.53}, "Ir": {"Vzz_1e21_V_per_m2": -41.9, "asymmetry": 0.18, "Vzz_axis": "along b (towards a neighbouring Ir)", "isotope": "191Ir", "quadrupole_coupling_size_MHz": 827, "highest_NQR_line_MHz": 416}, "Al": {"Vzz_1e21_V_per_m2": 6.78, "asymmetry": 0.56, "isotope": "27Al", "quadrupole_coupling_size_MHz": 24.0, "highest_NQR_line_MHz": 6.84}}}, "structure": {"cell": {"a": 3.856, "b": 5.584, "c": 7.8}, "sites": [["Mg", "4i", 0, 0, 0.298], ["Ir", "4g", 0, 0.2702, 0], ["Al", "2b", 0, 0.5, 0.5]], "relaxed_in": "r²SCAN", "starting_structure": "a calculated one from the Alexandria database"}, "ground_state": {"method": "r²SCAN", "program": "dft", "energy_above_hull_meV_per_atom": 115, "magnetic_order": "none"}, "notes_on_the_results": {"notes": ["By Löwdin's projections in the DFT code, Ir's d orbitals hold 8.49 electrons, and dxy + dx²−y² − (dxz + dyz)/2 − dz² is +0.27, with z along the axis of Vzz. These counts move charge from anions to cations, so they compare only between sites with like neighbours, and to about 0.03 electron. A positive imbalance makes Vzz more positive, but uneven p orbitals, which aren't counted, often outweigh it.", "The gradient at Ir is less sure than the known error says.", "At Mg and Al, a coarser mesh of k-points may change the gradient by up to a quarter, or by 0.04 × 10²¹ V/m² where it is small."]}, "run_times": {"this_property": ["r²SCAN single point with electric field gradients (5 atoms, 5,184 k-points): 71 s on 4 vCPUs (Intel Xeon).", "r²SCAN single point with electric field gradients on a coarser k-mesh as a check (5 atoms, 2,304 k-points): 41 s on 4 vCPUs (Intel Xeon).", "r²SCAN single point (5 atoms, 1,215 k-points): 21 s on 4 vCPUs (Intel Xeon).", "Together these used 8.9 vCPU-minutes."]}}